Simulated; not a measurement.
{"formula": "V4Ga3", "space_group": "I4/mmm", "property": "altermagnetism and spin splitting", "method": {"name": "r²SCAN", "program": "dft", "known_error": "Its classing of a given order agreed with a second analysis for all 137 antiferromagnets in our tests, so it is as sure as the calculated order and structure."}, "notes": ["In the calculated order, spins are opposed in all of the V1–V2 pairs at 2.61 Å and in all of the V2–V2 pairs at 2.89 Å. An element's sites are numbered as they come in the structure. The real crystal's pattern can be another.", "The remaining notes are on the crystal's structure and ground state.", "r²SCAN can give a metal moments that are too large, or that the real one lacks, and can choose the wrong order.", "r²SCAN's large moments on V made several metals' volumes over 5% too large in our tests."], "structure": {"cell": {"a": 3.241, "c": 19.275}, "sites": [["V", "4e", 0, 0, 0.1396], ["V", "4e", 0, 0, 0.425], ["Ga", "2a", 0, 0, 0], ["Ga", "4e", 0, 0, 0.2876]], "relaxed_in": "r²SCAN", "starting_structure": "a calculated one from the Alexandria database"}, "values": {"is_altermagnet": false, "largest_spin_moment_within_a_sphere_μB": 1.64}, "ground_state": {"method": "r²SCAN", "program": "dft", "energy_above_hull_meV_per_atom": 75, "magnetic_order": "antiferromagnetic"}, "notes_on_the_results": {"notes": ["It isn't an altermagnet, since a translation takes one spin's atoms to the other's, which makes the two spins' bands the same at every k-point. None of the orders that were searched is one."]}}